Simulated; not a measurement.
{"formula": "Mg6TiO8", "space_group": "Fm-3m", "property": "point defect", "of": {"defect": "O vacancy", "site": ["O", "24e", 0.2319, 0, 0]}, "method": {"name": "r²SCAN supercell at one k-point, searched from several starting structures in PBEsol, corrected for its size, and set against HSE06's band edges", "program": "VASP 6.6.1, with our DFT code for the band edges and the permittivity, and pydefect 0.10.1 for the correction", "known_error": "Seven anion vacancies' levels were 0.6 eV from measured ones on average; formation energies were 0.5 eV off for Schottky and Frenkel pairs, nearly all in halides, and a like calculation of neutral oxygen vacancies was 0.8 eV off."}, "notes": ["Charges from +2 to 0 were calculated, in a supercell of 90 atoms whose images lie 10.3 Å apart. There, at one mean-value k-point, away from Γ, VASP relaxed seven defect structures with PBEsol, and then, with r²SCAN, the best at each charge that the defect held. A relaxation stops, often at its first step in the second functional, once it is predicted to gain under 4 meV more in the first or 8 meV in the second, and that gain is counted. One that runs out of steps may have up to 50 meV left. The size correction (after Kumagai and Oba) uses a static permittivity of 11.9. Of two sites it is on the one that is lowest at a charge of +2, by 1.31 eV in PBEsol. Its other charges were started only there, and on another site its levels may differ.", "In such a compound of Ti, HSE06's gap may be too wide as well as too narrow, and the levels' depths err with it. The edges' error also passes into the formation energies of charged states, and of those with a shallow or localised carrier.", "The remaining notes are on the crystal's structure and ground state.", "In a wide-gap oxide of Ti, V, Nb, Ta, Mo or W, the gap in r²SCAN is typically 0 to 15% below the measured edge of absorption, by our tests."], "caution": "Some of these results are doubtful; see the notes after them.", "structure": {"cell": {"a": 8.427}, "sites": [["Mg", "24d", 0, 0.25, 0.25], ["Ti", "4a", 0, 0, 0], ["O", "8c", 0.25, 0.25, 0.25], ["O", "24e", 0.2319, 0, 0]], "relaxed_in": "r²SCAN", "starting_structure": "a calculated one, made by putting other elements into a structure from the Materials Project or the Crystallography Open Database and relaxing it with the learned potential PET-OMat"}, "values": {"host_band_gap_eV": 5.47, "stable_charges": [2, 1, 0], "further_charges_may_be_stable": true, "transition_levels": [{"charges": "+2/+1", "above_valence_band_eV": 3.01, "below_conduction_band_eV": 2.46}, {"charges": "+1/0", "above_valence_band_eV": 4.03, "below_conduction_band_eV": 1.44}], "formation_energy_with_fermi_level_at_valence_band_top_eV": {"+2": -4.73, "+1": -1.72, "0": 2.31}, "formation_energy_with_fermi_level_in_mid_gap_eV": 0.74, "growth_for_these_energies": {"favours_the_defect": "most", "chemical_potentials_from_elements_at_0_K_eV": {"O": -4.65}, "in_equilibrium_with": ["the phases into which the crystal would decompose, in its place", "solid MgO from the Materials Project", "solid MgTiO₃ from the Materials Project", "solid TiO from the Materials Project"]}, "opposite_growth": {"chemical_potentials_from_elements_at_0_K_eV": {"O": -1.1}, "in_equilibrium_with": ["the phases into which the crystal would decompose, in its place", "O₂ gas at 1000 K and 1 bar"], "adds_to_formation_energy_eV": 3.55}, "unpaired_electrons": {"+2": 0, "+1": 1, "0": 0}, "capture_of_a_carrier": {"charge_before": 1, "captures": "hole", "zero_phonon_line_eV": 3.01, "relaxation_energy_eV": 1.21, "mean_phonon_energy_meV": 64, "huang_rhys_factor": 18.7, "classical_barrier_to_nonradiative_capture_eV": 0.67, "emission_peak_if_radiative_eV": 1.8, "emission_width_at_300_K_eV": 0.71}}, "ground_state": {"method": "r²SCAN", "program": "our DFT code", "energy_above_hull_meV_per_atom": 32, "magnetic_order": "none"}, "notes_on_the_results": {"notes": ["Aligned by the mean electrostatic potential, HSE06's valence-band top lies 0.80 eV below r²SCAN's, and its conduction-band bottom 0.55 eV above r²SCAN's, whose gap is 4.12 eV with the supercell's settings. Unless it is said below, a deep level stays put while those edges move, so its depth changes by that edge's shift.", "At a charge of +2, its nearest Ti (at first 1.95 Å away) moves about 0.25 Å outwards, and its 4 nearest Mg (at first 2.11 Å away) move about 0.25 Å outwards. At a charge of +1, with one unpaired electron and 36% of the atoms' spin on one Ti, its nearest Ti (at first 1.95 Å away) moves about 0.1 Å outwards, and its 4 nearest Mg (at first 2.11 Å away) move about 0.1 Å outwards. At a charge of 0, its nearest Ti (at first 1.95 Å away) moves by under 0.05 Å on average, and its 4 nearest Mg (at first 2.11 Å away) move about 0.05 Å outwards.", "These energies put the crystal 32 meV per atom above its competing phases of other formulas, so it is taken as level with them, which narrows the chemical potentials' range or fixes them.", "At a charge of +1 the defect can capture a hole from the valence-band top, which frees 3.01 eV. The atoms then move, by 1.6 amu^½ Å in mass-weighted distance, and give 1.21 eV to phonons, so the emission peaks at 1.80 eV. Of that relaxation, 0.45 eV is the correction for the cell's size, mostly for the ions' polarisation beyond it. The motion and its forces are only those within the cell. By the forces that set off that motion, the phonons' mean energy is 64 meV, and so the Huang–Rhys factor is 19. That makes the band 0.66 eV wide at half its height in the cold, and 0.71 eV at 300 K. The two states' parabolas cross 0.67 eV up, which is the classical barrier to capture without light. Any error in HSE06's gap passes into these energies. Stiff modes rule the phonons' mean energy, so the Huang–Rhys factor is a lower bound. The hole is taken from its band's edge, though by this method it first traps itself in this crystal, by 0.58 eV, which would lower the zero-phonon line by as much. In our tests in GaN, this method's emission peaks were 0.15 to 0.9 eV too low.", "No run was made at a negative charge, since the search stops where PBEsol shows no level of the defect's own for more electrons, so such a state isn't ruled out.", "O₂ is taken as no richer than at 1000 K and 1 bar, and all else is at 0 K. With the Fermi level less than 2.36 eV above the valence-band top its energy is below zero, so it would form until it had pushed the Fermi level back."]}, "run_times": {"this_property": ["Our DFT code, r²SCAN single point (15 atoms, 4×4×4 k-mesh): 7 s on 4 vCPUs (AMD EPYC).", "Our DFT code, HSE06 single point with band energies (15 atoms, 4×4×4 k-mesh, bands at 1 k-point): 16 s on 16 vCPUs (AMD EPYC).", "Our DFT code, r²SCAN single point with band energies (15 atoms, 5×5×5 k-mesh, bands at 4 k-points): 6 s on 4 vCPUs (AMD EPYC).", "Our DFT code, r²SCAN DFPT Γ-point phonons, permittivity and Born charges with their ground state (15 atoms, 4×4×4 k-mesh, further k-points of its own for the field's response): 20 s on 16 vCPUs (AMD EPYC).", "pydefect, finite-size charge corrections, 9 runs: 2 to 3 s each on 4 vCPUs, summing to 24 s.", "Its runs, timed or not, include those on the perfect crystal, and any on an element, but not those behind its hull of competing phases."]}}